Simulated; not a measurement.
{"formula": "CaGeSe2", "space_group": "P2_1/m", "property": "Bader charges", "method": {"name": "r²SCAN+rVV10, with Bader's analysis of the density", "program": "our DFT code", "known_error": "In our tests on over 100 crystals, our DFT code's and VASP's mean charges of an element differed by 0.01 e in the median, and by about 0.3 e at most, in perchlorates, where our DFT code's match a calculation with all the electrons."}, "notes": ["Sites are numbered by element in the order of the structure's list, and are given only where an element's atoms differ by 0.05 e or more.", "A Bader charge is not an oxidation state: in a salt it's usually smaller, and in an alloy it also counts how the atoms share the space.", "Our own script averages the atoms' charges, and gives any maximum of the density on a bond between two like atoms of a non-metal or metalloid to those atoms."], "caution": "The crystal's structure or ground state is in some doubt; see the notes after the results.", "values": {"mean_charges_e": {"Ca": 1.48, "Ge": 0.73, "Se": -1.11}, "charges_of_unlike_sites_e": {"Se1": -0.84, "Se2": -1.37}, "mean_basin_volumes_Å3": {"Ca": 13.6, "Ge": 19.5, "Se": 32.7}}, "structure": {"cell": {"a": 4.179, "b": 4.041, "c": 12.331, "beta": 108.93}, "sites": [["Ca", "2e", 0.1225, 0.25, 0.3723], ["Ge", "2e", 0.5765, 0.25, 0.8757], ["Se", "2e", -0.1742, 0.25, 0.1209], ["Se", "2e", 0.3766, 0.25, 0.6286]], "relaxed_in": "r²SCAN+rVV10", "starting_structure": "a calculated one from the Open Quantum Materials Database"}, "ground_state": {"method": "r²SCAN+rVV10", "program": "our DFT code", "energy_above_hull_meV_per_atom": 66, "magnetic_order": "none"}, "notes_on_the_results": {"notes": ["The remaining notes are on the crystal's structure and ground state.", "The crystal's relaxation moved far from the starting structure.", "The crystal's strongest bonds, judged by their lengths, formed layers before its relaxation, and now form a three-dimensional network.", "Another structure of this formula, one from Alexandria in space group Pm, lies 29 meV per atom below the crystal.", "At its size, the gap in r²SCAN+rVV10 is typically 20 to 40% too narrow, by our tests, and can be under half the real one."]}, "run_times": {"this_property": ["Our DFT code, r²SCAN+rVV10 single point with Bader charges (8 atoms, 196 k-points): 46 s on 4 vCPUs (Intel Xeon)."]}}